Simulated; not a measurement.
{"formula": "C16H24B2P2", "space_group": "P-1", "property": "effective masses", "method": {"name": "r²SCAN+rVV10 without spin–orbit coupling or phonons, as the bare bands' conductivity masses, averaged over each edge's carriers at 300 K", "program": "The DFT code and BoltzTraP2 26.3.1", "known_error": "We have no test on crystals of molecules, whose masses depend strongly on the functional, and whose real carriers often hop as small polarons."}, "notes": ["A carrier's mass is the harmonic mean over directions.", "The distance to the next band is the least at one k-point, among the states within 0.1 eV of the edge.", "Coordinates of k are in the reciprocal axes of the conventional cell.", "The remaining notes are on the crystal's structure and ground state.", "In a crystal of molecules, the gap in r²SCAN+rVV10 was typically 35 to 45% narrower than by G₀W₀ in our tests."], "structure": {"cell": {"a": 6.721, "b": 7.544, "c": 8.929, "alpha": 99.14, "beta": 109.85, "gamma": 99.81}, "sites": [["C", "2i", 0.0477, 0.25, 0.3777], ["C", "2i", 0.0646, 0.1242, 0.2533], ["C", "2i", 0.0866, 0.0451, 0.8165], ["C", "2i", 0.1206, 0.7939, 0.5671], ["C", "2i", 0.2558, 0.09, 0.761], ["C", "2i", 0.272, 0.9634, 0.636], ["C", "2i", 0.2863, 0.4836, 0.8366], ["C", "2i", 0.4253, 0.677, 0.9351], ["H", "2i", 0.0695, 0.143, 0.9116], ["H", "2i", 0.1353, 0.6987, 0.469], ["H", "2i", 0.1679, 0.3812, 0.4306], ["H", "2i", 0.1981, 0.1578, 0.2126], ["H", "2i", 0.1534, 0.4408, 0.8773], ["H", "2i", 0.2126, 0.4859, 0.7077], ["H", "2i", 0.2194, 0.494, 0.1714], ["H", "2i", 0.2522, 0.7676, 0.2429], ["H", "2i", 0.3233, 0.7766, 0.9218], ["H", "2i", 0.4018, -0.0015, 0.5918], ["H", "2i", 0.4435, 0.637, 0.3924], ["H", "2i", 0.4471, 0.2781, 0.1102], ["B", "2i", 0.3431, 0.6418, 0.2521], ["P", "2i", 0.449, 0.312, 0.8464]], "relaxed_in": "r²SCAN+rVV10", "starting_structure": "a measured one from the Crystallography Open Database"}, "values": {"electron_mass_mₑ": 2.5, "electron_masses_by_direction_mₑ": {"at 2° from [111]": 1.2, "at 16° from [11−1]": 4.5, "at 21° from [1−10]": 5.1}, "electron_density_of_states_mass_mₑ": 2.8, "effective_density_of_conduction_states_at_300_K_per_cm3": 1.1e+20, "conduction_bottom_at": "zone-boundary point k = (0.5, −0.5, 0)", "distance_to_the_next_conduction_band_eV": 0.34, "hole_mass_mₑ": 2.7, "hole_masses_by_direction_mₑ": {"at 14° from b": 1.5, "at 15° from [111]": 2.5, "at 17° from [10−1]": 27}, "hole_density_of_states_mass_mₑ": 3.4, "effective_density_of_valence_states_at_300_K_per_cm3": 1.5e+20, "valence_top_at": "zone-boundary point k = (0, 0.5, −0.5)", "distance_to_the_next_valence_band_eV": 0.16}, "ground_state": {"method": "r²SCAN+rVV10", "program": "dft", "energy_above_hull_meV_per_atom": 151, "magnetic_order": "none"}, "run_times": {"this_property": ["r²SCAN+rVV10 single point with band energies, 5 runs (44 atoms, 36 k-points): from 18 s (bands at 74 k-points) to 26 s (bands at 320 k-points) on 16 vCPUs (AMD EPYC), summing to 1.8 min.", "BoltzTraP2, band interpolation and Boltzmann transport (44 atoms, 5 bands, 559 irreducible k-points): 8 s on 4 vCPUs (AMD EPYC).", "Together these used 29 vCPU-minutes."]}}